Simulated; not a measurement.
{"formula": "C5H10N10O2", "space_group": "P-1", "property": "refractive index and optical absorption", "method": {"name": "r²SCAN+rVV10 by independent particles, moved to HSE06's gap, without excitons, local fields, phonons or spin–orbit coupling", "program": "dft", "known_error": "In our tests on three crystals of molecules or rare-gas atoms the refractive index was 6 to 9% too high, partly because their relaxed cells are denser than the measured ones."}, "notes": ["Local fields, which are strong in a molecule or a molecular ion, would lower the index most along its bonds, and can halve the birefringence, though they hardly changed a carbonate's.", "The onsets rest on HSE06's gap, which is too narrow in such crystals, and leave out excitons, which lower a real edge and so take back much of that error, or reverse it. In our two tests, that gap lay 0.3 and 0.4 eV above the measured edge of absorption.", "Coordinates of k are in the reciprocal axes of the conventional cell.", "The remaining notes are on the crystal's structure and ground state.", "In a crystal of molecules, the gap in r²SCAN+rVV10 was typically 35 to 45% narrower than by G₀W₀ in our tests."], "values": {"refractive_index_at_long_wavelengths": 1.71, "electronic_permittivity": 2.91, "refractive_index_at_589_nm": 1.74, "refractive_index_at_589_nm_by_polarisation": {"at 23° from a": 1.51, "at 27° from b": 1.78, "at 12° from c": 1.91}, "birefringence_at_long_wavelengths": 0.367, "birefringence_at_589_nm": 0.407, "abbe_number": 28, "onset_of_direct_absorption_at_1_per_μm_eV": 4.66, "onset_above_band_gap_eV": 0.08, "onset_of_direct_absorption_at_10_per_μm_eV": 4.85, "direct_absorption_at_589_nm_per_μm": 0, "efficiency_of_an_ideal_solar_cell_0.5_μm_thick_by_direct_absorption_percent": 0.0}, "structure": {"cell": {"a": 7.091, "b": 7.836, "c": 10.076, "alpha": 103.68, "beta": 93.58, "gamma": 98.11}, "sites": [["C", "2i", 0.0188, 0.3579, 0.2263], ["C", "2i", 0.0882, 0.8123, 0.3948], ["C", "2i", 0.2289, 0.3392, 0.2351], ["C", "2i", 0.3097, 0.8155, 0.8136], ["C", "2i", 0.4248, 0.9912, 0.8093], ["H", "2i", 0.0158, 0.548, 0.6836], ["H", "2i", 0.0192, 0.5984, 0.8654], ["H", "2i", 0.058, 0.9172, 0.853], ["H", "2i", 0.0847, 0.8441, 0.6875], ["H", "2i", 0.2595, 0.25, 0.1411], ["H", "2i", 0.3161, 0.4694, 0.2482], ["H", "2i", 0.3292, 0.7892, 0.9145], ["H", "2i", 0.3511, 0.7082, 0.7366], ["H", "2i", 0.3996, 0.02, 0.7092], ["H", "2i", 0.424, 0.0174, 0.1727], ["O", "2i", 0.062, 0.882, 0.0788], ["O", "2i", 0.2224, 0.7093, 0.1647], ["N", "2i", 0.0245, 0.8693, 0.2908], ["N", "2i", 0.1077, 0.8159, 0.1754], ["N", "2i", 0.1025, 0.8159, 0.7821], ["N", "2i", 0.131, 0.7731, 0.496], ["N", "2i", 0.2828, 0.2552, 0.3457], ["N", "2i", 0.3063, 0.3477, 0.4635], ["N", "2i", 0.3338, 0.4159, 0.5771], ["N", "2i", 0.3363, 0.4128, 0.8861], ["N", "2i", 0.3591, 0.2753, 0.8947], ["N", "2i", 0.3767, 0.1333, 0.9206]], "relaxed_in": "r²SCAN+rVV10", "starting_structure": "a measured one from the Crystallography Open Database"}, "ground_state": {"method": "r²SCAN+rVV10", "program": "dft", "energy_above_hull_meV_per_atom": 462, "magnetic_order": "none"}, "notes_on_the_results": {"notes": ["Every transition is moved up by 1.03 eV, which makes the least direct gap 4.60 eV, as in HSE06. The band gap in HSE06 is 4.58 eV, and without phonons nothing is absorbed between the two.", "The transition across r²SCAN+rVV10's least direct gap, at the zone-boundary point k = (0.5, −0.5, 0.5), is forbidden or nearly so: its Kane energy 2|p|²/m is under 0.01 eV. The first transition at that point whose mean Kane energy is 1 eV or more lies 0.45 eV higher.", "Some polarisation reaches 1 per μm at 4.63 eV, and at 5.44 eV all of them do, a spread of 0.81 eV. The first polarisation lies nearly perpendicular to the ab plane and the last at 28° from a, 62° apart.", "Up to 12 eV, the mean ε₂, smoothed by 0.1 eV, has 5 peaks, of which the lowest in energy and the most prominent are 2.4 at 5.1 eV, 7.0 at 6.9 eV, 2.4 at 8.3 eV and 1.6 at 9.1 eV."]}, "run_times": {"this_property": ["HSE06 single point with band energies (54 atoms, 12 k-points, bands at 6 k-points): 19 s on 16 vCPUs (AMD EPYC).", "r²SCAN+rVV10 single point with independent-particle optics (54 atoms, 36 k-points, 18-point k-mesh for the optics, 222 bands, k·p interpolation between the k-points): 27 s on 16 vCPUs (AMD EPYC).", "r²SCAN+rVV10 single point with independent-particle optics (54 atoms, 36 k-points, 1 k-point for the optics, 82 empty bands): 45 s on 16 vCPUs (Intel Xeon).", "Together these used 24 vCPU-minutes."]}}